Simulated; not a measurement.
{"formula": "CsHgCrBr6", "space_group": "P312", "property": "band gap", "method": {"name": "HSE06, without phonons or spin–orbit coupling, but for the values that name the coupling", "program": "dft", "known_error": "In our tests on 44 magnetic insulators of 3d metals, HSE06 missed the measured gap, mostly an edge of absorption, by 0.7 eV on average, and was usually too wide."}, "notes": ["Whether the gap is direct is judged in the zone of the magnetic cell, which is twice as large as the crystal's primitive cell and folds its bands.", "Excitations within a partly filled d shell can absorb light far below this gap.", "That is with the moments along c, and is only an estimate, since a magnet's band edges may be other states in the two methods.", "The remaining notes are on the crystal's structure and ground state.", "r²SCAN+U+rVV10 can choose the wrong magnetic order, or give one to a crystal that really has none."], "structure": {"cell": {"a": 6.891, "c": 8.036}, "sites": [["Cs", "1a", 0, 0, 0], ["Hg", "1d", "1/3", "2/3", 0.5], ["Cr", "1f", "2/3", "1/3", 0.5], ["Br", "6l", 0.3782, 0.0314, 0.3144]], "relaxed_in": "r²SCAN+U+rVV10 (U = 1 eV on Cr)", "starting_structure": "a calculated one from the Alexandria database"}, "values": {"band_gap_eV": 3.03, "gap_type": "indirect", "least_direct_gap_eV": 3.07, "band_gap_with_spin_orbit_eV": 2.93, "sizes_of_the_largest_moments_within_atomic_spheres_μB": {"Cr": 2.92}}, "ground_state": {"method": "r²SCAN+U+rVV10", "program": "dft", "energy_above_hull_meV_per_atom": 76, "band_gap_eV": 2.14, "band_gap_with_spin_orbit_eV": 2.05, "magnetic_order": "antiferromagnetic"}, "notes_on_the_results": {"notes": ["The gap with spin–orbit coupling is HSE06's, less the 0.10 eV that the coupling takes from the gap in r²SCAN+U+rVV10 on this structure."]}, "run_times": {"this_property": ["HSE06 single point with band energies (18 atoms, 12 k-points, bands at 5 k-points, spin-polarised): 94 s on 32 vCPUs (Intel Xeon)."]}}